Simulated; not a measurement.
{"formula": "AuSb", "space_group": "Fm-3m", "property": "Mössbauer parameters", "of": {"nucleus": "121Sb"}, "method": {"name": "r²SCAN", "program": "dft", "known_error": "In our tests its isomer shifts missed 16 measured ones by 0.5 mm/s on average, and its quadrupole couplings missed 83 measured ones of various elements, three of them Sb's, by 10% in the median."}, "notes": ["The parameters are for atoms at rest. Velocities are for the γ ray of 37.13 keV.", "The isomer shift is against InSb, from the density at the nucleus by a straight line that is fitted to the measured shifts of 16 sites. In our tests that line put InSb itself at +0.47 mm/s, and not at zero. How well it ranks similar crystals hasn't been tested.", "The values leave out spin–orbit coupling."], "values": {"sites": {"Sb": {"isomer_shift_mm_per_s": -2.02, "quadrupole_coupling_mm_per_s": 0}}}, "structure": {"cell": {"a": 5.7}, "sites": [["Au", "4a", 0, 0, 0], ["Sb", "4b", 0.5, 0.5, 0.5]], "relaxed_in": "r²SCAN", "starting_structure": "a calculated one from the Alexandria database"}, "ground_state": {"method": "r²SCAN", "program": "dft", "energy_above_hull_meV_per_atom": 27, "magnetic_order": "none"}, "notes_on_the_results": {"notes": ["By Löwdin's projections, Sb's valence shell holds 1.86 s and 3.41 p electrons. These counts move charge from anions to cations, so they compare only between sites with like neighbours, and to about 0.03 electron. In a few test crystals an s electron was worth about −19 mm/s of shift, and a p electron +1.", "The remaining notes are on the crystal's structure and ground state.", "The crystal's relaxation began in space group Pnma with 8 atoms in the primitive cell, and ended within 0.03 Å of the higher symmetry of space group Fm-3m."]}, "run_times": {"this_property": ["r²SCAN single point with electric field gradients, 2 runs (2 atoms): 10 s (20×20×20 k-mesh) and 20 s (28×28×28 k-mesh) on 4 vCPUs (Intel Xeon).", "r²SCAN single point (2 atoms, 17×17×17 k-mesh): 11 s on 4 vCPUs (Intel Xeon).", "Together these used 2.7 vCPU-minutes."]}}